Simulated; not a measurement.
{"formula": "BaY2S4", "space_group": "Cmcm", "property": "lattice thermal conductivity", "of": {"temperature_K": 300}, "method": {"name": "the phonons' Boltzmann equation with three-phonon, four-phonon and isotope scattering, and wave-like tunnelling between branches, on forces from r²SCAN+rVV10", "program": "The DFT code, phono3py 4.13 and FourPhonon 1.3, with our own scripts for the force constants", "known_error": "In our test of r²SCAN near 300 K on 44 crystals that are bonded in three dimensions, it lay typically 13% above single crystals' measured values and 50% above polycrystals', and one in ten was off by a factor of 2."}, "notes": ["The crystal is taken as perfectly ordered, and any mixing of its elements on one kind of site, as in a solid solution, would usually lower the conductivity, and greatly if their masses differ widely.", "The conductivity is a mean over directions, for the perfect lattice as it is at 0 K, whether or not that survives to this temperature.", "The force constants were fitted to the forces in 100 randomly displaced supercells, with Born charges found by perturbation theory with r²SCAN.", "The strongest bonds set the cubic forces' share, which says little of a loosely held atom.", "The carriers' medians are weighted by the heat that each mode carries, and that of the free path needn't be the product of the other two. These medians follow whichever modes still carry the heat, so more scattering can raise them.", "Branches are counted from the lowest at each wavevector.", "The phonons' mesh has 650 wavevectors, and a listed mode's share of the heat is that of all its equivalent wavevectors together. The modes nearest Γ also stand for the longer waves that the mesh misses, so their shares, and those of the lowest frequencies, depend on the mesh.", "Tunnelling between branches is in the conductivity, and is left out of the shares of the heat and of the medians.", "An element's sites are numbered in the order in which the structure lists them.", "Wavevectors q are in the reciprocal axes of the conventional cell.", "The remaining notes are on the crystal's structure and ground state.", "The gap in r²SCAN+rVV10 is typically 20 to 30% too narrow, by our tests."], "caution": "The crystal's structure or ground state is in some doubt; see the notes after the results.", "structure": {"cell": {"a": 4.026, "b": 13.143, "c": 13.567}, "sites": [["Ba", "4c", 0, 0.1108, 0.25], ["Y", "8f", 0, 0.3653, 0.0671], ["S", "4a", 0, 0, 0], ["S", "4c", 0, 0.4358, 0.25], ["S", "8f", 0, 0.2671, 0.6107]], "relaxed_in": "r²SCAN+rVV10", "starting_structure": "a calculated one from the Alexandria database"}, "values": {"conductivity_W_per_m_K": 3.4, "conductivity_by_axis_W_per_m_K": {"a": 4.5, "b": 2.8, "c": 2.8}, "isotopically_pure_conductivity_W_per_m_K": 3.4, "conductivity_in_100_nm_grains_W_per_m_K": 2.2, "conductivity_by_axis_within_one_100_nm_grain_W_per_m_K": {"a": 3.4, "b": 1.6, "c": 1.7}, "frequency_below_which_heat_is_carried_in_100_nm_grains_cm-1": {"50%": 66, "90%": 168}, "percent_of_heat_by_the_lowest_three_branches_in_100_nm_grains": 40, "lattice_thermal_diffusivity_mm2_per_s": 2.2, "isochoric_heat_capacity_MJ_per_m3_K": 1.5, "heat_carriers": {"median_free_path_nm": 36, "median_speed_km_per_s": 2.5, "median_lifetime_ps": 12, "percent_of_heat_capacity_that_carries_half_the_heat": 0.92}, "frequency_below_which_heat_is_carried_cm-1": {"50%": 48, "90%": 147}, "percent_of_heat_by_frequency_cm-1": {"0 to 20": 7, "20 to 40": 34, "40 to 60": 21, "60 to 80": 9, "80 to 100": 10, "100 to 120": 5, "120 to 140": 3, "140 to 160": 3, "160 to 180": 3, "180 to 200": 1, "over 200": 5}, "percent_of_heat_by_branch": {"1": 19, "2": 17, "3": 20, "4": 5, "5": 7, "6": 4, "7 to 42": 28}, "modes_that_carry_the_most_heat": [{"branch": 3, "at": "q = (0, 1/5, 0)", "equivalent_wavevectors": 2, "frequency_cm-1": 25, "speed_km_per_s": 4.8, "lifetime_ps": 120, "percent_of_heat": 5.2}, {"branch": 3, "at": "q = (0, 0, 1/5)", "equivalent_wavevectors": 2, "frequency_cm-1": 24, "speed_km_per_s": 4.9, "lifetime_ps": 88, "percent_of_heat": 3.7}, {"branch": 3, "at": "q = (0, 1/5, 1/5)", "equivalent_wavevectors": 4, "frequency_cm-1": 36, "speed_km_per_s": 4.8, "lifetime_ps": 38, "percent_of_heat": 2.8}, {"branch": 2, "at": "q = (1/13, 1/5, 0)", "equivalent_wavevectors": 4, "frequency_cm-1": 23, "speed_km_per_s": 2.8, "lifetime_ps": 84, "percent_of_heat": 2.5}, {"branch": 2, "at": "q = (1/13, 1/5, 1/5)", "equivalent_wavevectors": 8, "frequency_cm-1": 28, "speed_km_per_s": 2.8, "lifetime_ps": 40, "percent_of_heat": 2.1}, {"branch": 1, "at": "q = (0, 1/5, 1/5)", "equivalent_wavevectors": 4, "frequency_cm-1": 16, "speed_km_per_s": 2.1, "lifetime_ps": 120, "percent_of_heat": 1.8}, {"branch": 3, "at": "q = (1/13, 0, 0)", "equivalent_wavevectors": 2, "frequency_cm-1": 35, "speed_km_per_s": 5.3, "lifetime_ps": 24, "percent_of_heat": 1.7}, {"branch": 4, "at": "q = (1/13, 1/5, 1/5)", "equivalent_wavevectors": 8, "frequency_cm-1": 50, "speed_km_per_s": 4.8, "lifetime_ps": 11, "percent_of_heat": 1.7}], "heat_capacity_weighted_anharmonic_linewidth_percent_of_frequency": 1.5, "cubic_forces_at_classical_thermal_displacements_percent_of_harmonic": 18, "four_phonon_percent_of_heat_carrying_phonons_scattering": 11, "tunnelling_percent_of_conductivity": 5}, "ground_state": {"method": "r²SCAN+rVV10", "program": "dft", "energy_above_hull_meV_per_atom": 29, "magnetic_order": "none"}, "notes_on_the_results": {"notes": ["The conductivity would be 14% higher without four-phonon scattering, and unchanged in the relaxation-time approximation.", "Our own correction for the longest sound waves, which phono3py's mesh samples poorly, gives 12% of the conductivity.", "The grains' walls are taken to scatter every phonon. The conductivity in grains includes 0.16 W/(m K) of tunnelling, which was calculated again with the walls' scattering added to the modes' widths. The values by axis within one grain include tunnelling.", "Tunnelling isn't calculated again for the mean values without four-phonon scattering and with one isotope of each element, but is held at 0.15 W/(m K).", "By the fitted force constants, the lowest optical mode at Γ is 44 cm⁻¹, with 42% of its kinetic energy on Y, 39% on S (22% on S1 and 15% on S3) and 19% on Ba; and the lowest mode of the waves that double the cell, at q = (0, 0, 1/2), is 31 cm⁻¹, moving the atoms mostly along b, with 42% of its kinetic energy on Y, 29% on Ba and 29% on S (15% on S3). Under 40 cm⁻¹ the fit can be off by tens of cm⁻¹, and can hide a weak instability. A mode can be low because its atoms are heavy, so these shares needn't show which atom is held most loosely.", "A separate calculation of its harmonic spectrum, by frozen waves, found no imaginary mode at its own wavevectors.", "The remaining notes are on the crystal's structure and ground state.", "The crystal lies 29 meV per atom above another structure of this formula, one from the Materials Project in space group Pnma."]}, "run_times": {"this_property": ["Drawing of randomly displaced supercells: 1 s on 4 vCPUs (Intel Xeon).", "r²SCAN+rVV10 single point, 104 runs: from 10 s (70 atoms, 3 k-points) to 1.8 min (70 atoms, 16 k-points) on 16 vCPUs, summing to 40 min.", "r²SCAN DFPT permittivity and Born charges with their ground state (14 atoms, 48 k-points, further k-points of its own for the field's response): 45 s on 16 vCPUs (Intel Xeon).", "phono3py and FourPhonon, phonon Boltzmann transport with three-phonon scattering and randomly sampled four-phonon processes, after a fit of force constants to given forces (14 atoms, 650 three-phonon q-points): 3.4 min on 16 vCPUs (Intel Xeon).", "Together these used 12 vCPU-hours."]}}